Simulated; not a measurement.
{"formula": "ScVPd6", "space_group": "P4/mmm", "property": "electric field gradients and quadrupole couplings", "method": {"name": "r²SCAN", "program": "our DFT code", "known_error": "In our tests on 74 crystals, none a known magnet or with a U, 83 quadrupole couplings lay typically 10% from the measured ones, but small ones can be far off, and in four salts with nearly degenerate d orbitals Fe's Mössbauer splittings were mostly 1.6 to 3 times too large."}, "notes": ["The gradients are for atoms at rest. Vzz is the tensor's principal value of largest size. A coupling is the size of eQVzz/h, for the isotope's tabulated quadrupole moment Q (Stone, IAEA, INDC(NDS)-0833, 2021). A site's number counts its element's sites in the structure's order.", "The gradients are those of the magnetic state, whose order, uneven filling of the orbitals or slight distortion can give a site a gradient or an asymmetry that the structure's symmetry forbids. Where it makes a site's atoms differ, the largest is given. An NQR line leaves out the hyperfine field of that order, which would split it.", "The remaining notes are on the crystal's structure and ground state.", "r²SCAN can give a metal moments that are too large, or that the real one lacks, and can choose the wrong order."], "caution": "Some of these results are doubtful; see the notes after them.", "values": {"sites": {"Sc": {"Vzz_1e21_V_per_m2": 0.3, "asymmetry": 0.0, "isotope": "45Sc", "quadrupole_coupling_size_MHz": 1.6, "highest_NQR_line_MHz": 0.343}, "V": {"Vzz_1e21_V_per_m2": -1.83, "asymmetry": 0.0, "Vzz_axis": "along c", "isotope": "51V", "quadrupole_coupling_size_MHz": 2.29, "highest_NQR_line_MHz": 0.492}, "Pd1": {"Vzz_1e21_V_per_m2": -9.29, "asymmetry": 0.0, "isotope": "105Pd", "quadrupole_coupling_size_MHz": 148, "highest_NQR_line_MHz": 44.5}, "Pd2": {"Vzz_1e21_V_per_m2": -7.84, "asymmetry": 0.0, "isotope": "105Pd", "quadrupole_coupling_size_MHz": 125, "highest_NQR_line_MHz": 37.5}, "Pd3": {"Vzz_1e21_V_per_m2": -7.44, "asymmetry": 0.04, "isotope": "105Pd", "quadrupole_coupling_size_MHz": 119, "highest_NQR_line_MHz": 35.6}}}, "structure": {"cell": {"a": 3.913, "c": 7.888}, "sites": [["Sc", "1a", 0, 0, 0], ["V", "1b", 0, 0, 0.5], ["Pd", "1c", 0.5, 0.5, 0], ["Pd", "1d", 0.5, 0.5, 0.5], ["Pd", "4i", 0, 0.5, 0.2585]], "relaxed_in": "r²SCAN", "starting_structure": "a calculated one from the Alexandria database"}, "ground_state": {"method": "r²SCAN", "program": "our DFT code", "energy_above_hull_meV_per_atom": 0, "magnetic_order": "antiferromagnetic"}, "notes_on_the_results": {"notes": ["At V, a coarser mesh of k-points changes the gradient by 7%.", "By Löwdin's projections, V's d orbitals hold 3.67 electrons, and dxy + dx²−y² − (dxz + dyz)/2 − dz² is −0.11, with z along the axis of Vzz. These counts move charge from anions to cations, so they compare only between sites with like neighbours, and to about 0.03 electron. A positive imbalance makes Vzz more positive, but uneven p orbitals, which aren't counted, often outweigh it.", "The gradient at Pd1, Pd2 and Pd3 is what is left of large parts that cancel. In our repeats of gradients over 0.3 × 10²¹ V/m² that passed our other checks, our DFT code's and VASP's sizes differed by over a quarter at 3 of 36 sites of Pd and 12 of 55 of Pt.", "At Sc, Pd1, Pd2 and Pd3, a coarser mesh of k-points may change the gradient by up to a quarter, or by 0.04 × 10²¹ V/m² where it is small."]}, "run_times": {"this_property": ["Our DFT code, r²SCAN single point with electric field gradients, 2 runs (16 atoms, spin-polarised): 56 s (392 k-points) and 96 s (800 k-points) on 16 vCPUs (AMD EPYC).", "Our DFT code, r²SCAN single point (16 atoms, 392 k-points, spin-polarised): 67 s on 16 vCPUs (AMD EPYC).", "Together these used 58 vCPU-minutes."]}}